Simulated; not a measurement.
{"formula": "YSc5Rh6", "space_group": "Cmmm", "property": "Bader charges", "method": {"name": "r²SCAN, with Bader's analysis of the density", "program": "our DFT code", "known_error": "In our tests on over 100 crystals, our DFT code's and VASP's mean charges of an element differed by 0.01 e in the median, and by about 0.3 e at most, in perchlorates, where our DFT code's match a calculation with all the electrons."}, "notes": ["A Bader charge is not an oxidation state: in a salt it's usually smaller, and in an alloy it also counts how the atoms share the space.", "Our own script averages the atoms' charges, and gives any maximum of the density on a bond between two like atoms of a non-metal or metalloid to those atoms.", "Electrons between the atoms, as in an electride, count as an atom's unless the density has a maximum there."], "values": {"mean_charges_e": {"Y": 1.58, "Sc": 1.58, "Rh": -1.58}, "mean_basin_volumes_Å3": {"Y": 13.5, "Sc": 10.3, "Rh": 23.4}}, "structure": {"cell": {"a": 4.586, "b": 13.773, "c": 6.5}, "sites": [["Y", "2a", 0, 0, 0], ["Sc", "2d", 0, 0, 0.5], ["Sc", "4i", 0, 0.3307, 0], ["Sc", "4j", 0, 0.3331, 0.5], ["Rh", "4l", 0, 0.5, 0.2596], ["Rh", "8n", 0, 0.1698, 0.2544]], "relaxed_in": "r²SCAN", "starting_structure": "a calculated one from the Alexandria database"}, "ground_state": {"method": "r²SCAN", "program": "our DFT code", "energy_above_hull_meV_per_atom": 21, "magnetic_order": "none"}, "run_times": {"this_property": ["Our DFT code, r²SCAN single point with Bader charges (12 atoms, 432 k-points): 38 s on 4 vCPUs (AMD EPYC)."]}}